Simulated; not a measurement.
{"series": "A film of a monoclinic (P2₁/c) fluorite-type crystal (001), 8 cation planes thick, at the polar bulk's lattice, between N-ended TiN(111) electrodes", "what_changes": "the film", "about": "These values are gathered from the members' own records, and the series may have further members that aren't given here. A pair of members is compared in the methods that have both. The methods disagree on it if two put it in opposite orders, each by more than any stated margin, and it's otherwise too close to tell if one is within that margin. Signs are counted likewise. A percentage is null where the mean size is within the margin. Agreement between methods doesn't show that they're right.", "quantities": [{"quantity": "the mean of the two faces' electron barriers, with HSE06's band edges, in eV", "methods_and_checks": ["Each is a shorted, periodic stack at 0 K, relaxed in r²SCAN+rVV10 in VASP from one domain, with interfaces that the learned potential PET-MAD proposed. The other methods are single points on that structure. The electrodes are strained onto the film, by amounts and in cells that can differ between members. An alloy is one ordered arrangement. A stack with an electrode of pure Fe, Co or Ni has collinear spin, and any other has no spin, even if it's magnetic. A barrier is the distance from the Fermi level to the film's band edge, extrapolated to its outermost cations along the straight line of the electrostatic potential at its middle's atoms, whose slope is the field. In a polar (001) fluorite that line is fitted with a tail from each face, which falls to 31% a plane, so its field is the one that the middle would have without the faces' distortions. The values with HSE06's edges are r²SCAN+rVV10's, moved by HSE06's shift of the edge in the film's bulk, so for one bulk their changes are r²SCAN+rVV10's own. These ideal interfaces miss our marks against measured ones, which are rough, oxidised and full of defects. Our 52 barriers with HSE06's edges are a mean of 0.6 eV (28%) off, counting three that we couldn't calculate as wholly wrong, and their changes between electrodes 0.47 eV (94%), with 71% of signs right. In GaN the Fermi level always came out too near the valence band, by up to 1.2 eV. In our own tests, HSE06 in the whole stack differed from its edges alone by a mean of 0.15 eV, and by up to 0.7 (25%). An electrode twice as thick moved two stacks' barriers by up to 0.07 eV (3%), and Quantum ESPRESSO matched VASP's PBEsol barriers to a mean of 0.01 eV (under 1%). Faces of nearly the same energy can have very different barriers, and the search can miss a lower one. Between HfO₂, Hf₀.₅Zr₀.₅O₂ and ZrO₂ on one electrode, beyond the usual shift between those films, 30% of the barriers differed by over 0.25 eV (14% of their mean), and the worst by 2.5 eV, which can reverse the change on switching. So such a difference may come from the face that was found, and not from the film or electrode."], "members": [{"member": "HfO₂", "note": "Its cell has 79 Å², with an electrode strained by up to 1%. The film is reconstructed at a face, which can move a barrier by several tenths of an eV. It has doubts on a distorted electrode.", "HSE06's edges on r²SCAN+rVV10's line-up": 2.38}, {"member": "Hf₀.₅Zr₀.₅O₂", "note": "Its cell has 79 Å², with an electrode strained by up to 1%. The film is reconstructed at a face, which can move a barrier by several tenths of an eV. It has doubts on a distorted electrode.", "HSE06's edges on r²SCAN+rVV10's line-up": 2.29}]}, {"quantity": "the mean of the two faces' electron barriers, in eV", "methods_and_checks": ["Each is a shorted, periodic stack at 0 K, relaxed in r²SCAN+rVV10 in VASP from one domain, with interfaces that the learned potential PET-MAD proposed. The other methods are single points on that structure. The electrodes are strained onto the film, by amounts and in cells that can differ between members. An alloy is one ordered arrangement. A stack with an electrode of pure Fe, Co or Ni has collinear spin, and any other has no spin, even if it's magnetic. A barrier is the distance from the Fermi level to the film's band edge, extrapolated to its outermost cations along the straight line of the electrostatic potential at its middle's atoms, whose slope is the field. In a polar (001) fluorite that line is fitted with a tail from each face, which falls to 31% a plane, so its field is the one that the middle would have without the faces' distortions. These ideal interfaces miss our marks against measured ones, which are rough, oxidised and full of defects. Our 52 barriers with HSE06's edges are a mean of 0.6 eV (28%) off, counting three that we couldn't calculate as wholly wrong, and their changes between electrodes 0.47 eV (94%), with 71% of signs right. In GaN the Fermi level always came out too near the valence band, by up to 1.2 eV. In our own tests, HSE06 in the whole stack differed from its edges alone by a mean of 0.15 eV, and by up to 0.7 (25%). An electrode twice as thick moved two stacks' barriers by up to 0.07 eV (3%), and Quantum ESPRESSO matched VASP's PBEsol barriers to a mean of 0.01 eV (under 1%). Faces of nearly the same energy can have very different barriers, and the search can miss a lower one. Between HfO₂, Hf₀.₅Zr₀.₅O₂ and ZrO₂ on one electrode, beyond the usual shift between those films, 30% of the barriers differed by over 0.25 eV (14% of their mean), and the worst by 2.5 eV, which can reverse the change on switching. So such a difference may come from the face that was found, and not from the film or electrode."], "members": [{"member": "HfO₂", "note": "Its cell has 79 Å², with an electrode strained by up to 1%. The film is reconstructed at a face, which can move a barrier by several tenths of an eV. It has doubts on a distorted electrode.", "r²SCAN+rVV10": 1.98, "PBEsol": 1.71, "LDA": 1.65, "RPBE": 1.82, "TASK": 2.46}, {"member": "Hf₀.₅Zr₀.₅O₂", "note": "Its cell has 79 Å², with an electrode strained by up to 1%. The film is reconstructed at a face, which can move a barrier by several tenths of an eV. It has doubts on a distorted electrode.", "r²SCAN+rVV10": 1.9, "PBEsol": 1.64, "LDA": 1.6, "RPBE": 1.71}], "agreement": {"margin": 0.05, "all methods": {"on_each_member's_sign": {"agree": 2, "disagree": 0}, "on_each_pair's_order": {"agree": 0, "disagree": 0, "too_close_to_tell": 1}}, "PBEsol against r²SCAN+rVV10": {"on_each_member's_sign": {"agree": 2, "disagree": 0}, "on_each_pair's_order": {"agree": 1, "disagree": 0}, "mean_difference": -0.265, "mean_absolute_difference_as_percent_of_the_mean_size": 13.7, "mean_absolute_difference_in_changes_between_members_as_percent_of_their_mean_size": 12.5}, "LDA against r²SCAN+rVV10": {"on_each_member's_sign": {"agree": 2, "disagree": 0}, "on_each_pair's_order": {"agree": 0, "disagree": 0, "too_close_to_tell": 1}, "mean_difference": -0.315, "mean_absolute_difference_as_percent_of_the_mean_size": 16.2, "mean_absolute_difference_in_changes_between_members_as_percent_of_their_mean_size": 37.5}, "RPBE against r²SCAN+rVV10": {"on_each_member's_sign": {"agree": 2, "disagree": 0}, "on_each_pair's_order": {"agree": 1, "disagree": 0}, "mean_difference": -0.175, "mean_absolute_difference_as_percent_of_the_mean_size": 9.0, "mean_absolute_difference_in_changes_between_members_as_percent_of_their_mean_size": 37.5}}}, {"quantity": "the energy over the polar capacitor's, in meV per formula unit", "methods_and_checks": ["Each is a shorted, periodic stack at 0 K, relaxed in r²SCAN+rVV10 in VASP from one domain, with interfaces that the learned potential PET-MAD proposed. The other methods are single points on that structure. The electrodes are strained onto the film, by amounts and in cells that can differ between members. An alloy is one ordered arrangement. A stack with an electrode of pure Fe, Co or Ni has collinear spin, and any other has no spin, even if it's magnetic. These energies have no measured values to be checked against. Faces of nearly the same energy can have very different barriers, and the search can miss a lower one. Between HfO₂, Hf₀.₅Zr₀.₅O₂ and ZrO₂ on one electrode, beyond the usual shift between those films, 30% of the barriers differed by over 0.25 eV (14% of their mean), and the worst by 2.5 eV, which can reverse the change on switching. So such a difference may come from the face that was found, and not from the film or electrode."], "members": [{"member": "HfO₂", "note": "Its cell has 79 Å², with an electrode strained by up to 1%. The film is reconstructed at a face, which can move a barrier by several tenths of an eV. It has doubts on a distorted electrode.", "r²SCAN+rVV10": 12.49, "PBEsol": -9.84, "LDA": 31.34, "RPBE": -126.43}, {"member": "Hf₀.₅Zr₀.₅O₂", "note": "Its cell has 79 Å², with an electrode strained by up to 1%. The film is reconstructed at a face, which can move a barrier by several tenths of an eV. It has doubts on a distorted electrode.", "r²SCAN+rVV10": 7.52, "PBEsol": -19.37, "LDA": 29.39, "RPBE": -157.93}], "agreement": {"margin": 3.0, "all methods": {"on_each_member's_sign": {"agree": 0, "disagree": 2}, "on_each_pair's_order": {"agree": 0, "disagree": 0, "too_close_to_tell": 1}}, "PBEsol against r²SCAN+rVV10": {"on_each_member's_sign": {"agree": 0, "disagree": 2}, "on_each_pair's_order": {"agree": 1, "disagree": 0}, "mean_difference": -24.6, "mean_absolute_difference_as_percent_of_the_mean_size": 246.0, "mean_absolute_difference_in_changes_between_members_as_percent_of_their_mean_size": 91.8}, "LDA against r²SCAN+rVV10": {"on_each_member's_sign": {"agree": 2, "disagree": 0}, "on_each_pair's_order": {"agree": 0, "disagree": 0, "too_close_to_tell": 1}, "mean_difference": 20.4, "mean_absolute_difference_as_percent_of_the_mean_size": 203.5, "mean_absolute_difference_in_changes_between_members_as_percent_of_their_mean_size": 60.8}, "RPBE against r²SCAN+rVV10": {"on_each_member's_sign": {"agree": 0, "disagree": 2}, "on_each_pair's_order": {"agree": 1, "disagree": 0}, "mean_difference": -152.0, "mean_absolute_difference_as_percent_of_the_mean_size": 1521.1, "mean_absolute_difference_in_changes_between_members_as_percent_of_their_mean_size": 533.8}}}]}